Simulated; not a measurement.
{"formula": "Ba3In2(AsO4)4", "space_group": "P2_1/c", "property": "relaxed structure and formation energy", "method": {"name": "r²SCAN", "program": "dft", "known_error": "On oxides and halides in our tests, it missed measured formation enthalpies by 0.07 eV per atom and volumes by 1% on average. Its competing phases and elements may have used any of our builds. Put on one zero, their energies agreed within 0.13 meV per atom in nine of ten, but about one magnetic run in fifty ended in another state."}, "notes": ["A learned potential took the relaxation's first steps, and DFT finished it. No distortion of lower symmetry was looked for, except any that an order of spins or orbitals brings, so the crystal may be unstable against one.", "The hull is built from a list of measured and predicted phases of these elements, in the same method. Most of those were relaxed by a learned potential and then loosely by DFT, which in a few left the potential's cell as it was.", "A label such as Ba1 counts that element's sites, in the structure's order.", "The formation energy is relative to bcc Ba, tetragonal In, black As (not its usual form) and O₂ molecules.", "Our list of phases has no other structure of this formula, so none was compared.", "The gap in r²SCAN is typically 20 to 30% too narrow, by our tests."], "structure": {"cell": {"a": 8.748, "b": 9.986, "c": 9.39, "beta": 113.65}, "sites": [["Ba", "2a", 0, 0, 0], ["Ba", "4e", 0.267, 0.1885, 0.4246], ["In", "4e", 0.2613, 0.6259, 0.2628], ["As", "4e", 0.0541, 0.6294, 0.8704], ["As", "4e", 0.4166, 0.593, 0.6758], ["O", "4e", 0.0281, 0.5191, 0.2182], ["O", "4e", 0.0862, 0.2266, 0.5998], ["O", "4e", 0.0942, 0.7039, 0.7259], ["O", "4e", 0.2238, 0.5793, 0.0272], ["O", "4e", 0.2767, 0.638, 0.4972], ["O", "4e", 0.3339, 0.0381, 0.2298], ["O", "4e", 0.3955, 0.0607, 0.83], ["O", "4e", 0.4533, 0.7257, 0.8001]], "relaxed_in": "r²SCAN", "before_relaxation": {"source": "a guess, made by putting other elements into another crystal's structure, and relaxing or resizing it with learned potentials", "space_group": "P2_1/c", "cell": {"a": 8.846, "b": 9.961, "c": 9.413, "beta": 113.75}, "sites": [["Ba", "2a", 0, 0, 0], ["Ba", "4e", 0.2662, 0.187, 0.4277], ["In", "4e", 0.261, 0.627, 0.2637], ["As", "4e", 0.0508, 0.6297, 0.869], ["As", "4e", 0.4153, 0.5913, 0.6766], ["O", "4e", 0.0312, 0.5187, 0.2206], ["O", "4e", 0.0884, 0.2274, 0.6019], ["O", "4e", 0.0924, 0.7044, 0.7262], ["O", "4e", 0.2178, 0.5789, 0.0265], ["O", "4e", 0.2761, 0.6366, 0.4984], ["O", "4e", 0.3316, 0.0387, 0.2312], ["O", "4e", 0.3983, 0.0583, 0.8278], ["O", "4e", 0.4527, 0.7257, 0.8001]]}}, "values": {"formation_energy_eV_per_atom": -2.099, "energy_above_hull_meV_per_atom": 0, "cohesive_energy_eV_per_atom": 4.81, "band_gap_eV": 3.84, "gap_is_direct": true, "least_direct_gap_eV": 3.84, "density_g_per_cm3": 5.29, "volume_Å3_per_atom": 15.03, "magnetic_order": "none", "dimensions_of_bonding": 3, "is_polar": false, "nearest_neighbours_Å": {"As–O": 1.67, "In–O": 2.15, "Ba–O": 2.61}, "neighbours": {"Ba1": "10 O at 2.76 to 2.89 Å", "Ba2": "8 O at 2.61 to 3.09 Å", "In": "6 O at 2.15 to 2.19 Å [InO₆ octahedron, angles 81 to 104°]", "As1 and As2": "4 O at 1.67 to 1.71 Å [AsO₄ tetrahedron, angles 100 to 118°]", "O1 and O3": "1 As at 1.70 to 1.71 Å, 1 In at 2.18 to 2.19 Å (As–O–In 124 to 134°) and 2 Ba at 2.76 to 3.09 Å", "O2": "1 As at 1.67 Å and 3 Ba (1 at 2.73, 1 at 2.89 and 1 at 2.94 Å)", "O4, O5, O7 and O8": "1 As at 1.69 to 1.71 Å, 1 In at 2.15 to 2.16 Å (As–O–In 120 to 136°) and 1 Ba at 2.78 to 3.02 Å", "O6": "1 As at 1.67 Å and 2 Ba at 2.61 and 2.88 Å"}, "shortest_distances_of_other_pairs_Å": {"Ba–In": 3.98}, "lowest_mixture_of_other_formulas": [{"formula": "Ba3(AsO4)2", "space_group": "R-3m", "share_of_atoms": 0.52, "formation_energy_eV_per_atom": -2.524, "structure_is_from": "the Materials Project"}, {"formula": "InAsO4", "space_group": "Pbcn", "share_of_atoms": 0.48, "formation_energy_eV_per_atom": -1.599, "structure_is_from": "our own calculations"}], "energy_above_that_mixture_meV_per_atom": -19}, "notes_on_the_results": {"notes": ["Through its 10 O, Ba1 shares faces with 2 Ba, edges with 2 Ba, 2 In and 4 As, and corners with 2 In and 2 As. Through its 8 O, Ba2 shares a face with 1 Ba, edges with 1 Ba, 1 In and 2 As, and corners with 2 Ba, 3 In and 4 As. Through its 6 O, In shares edges with 2 Ba, and corners with 4 Ba and 6 As. Through its 4 O, As1 shares edges with 3 Ba, and corners with 2 Ba and 3 In. Through its 4 O, As2 shares an edge with 1 Ba, and corners with 3 Ba and 3 In.", "The relaxed crystal is itself among the listed phases, one built by analogy with a form of Ba₃In₂P₄O₁₆.", "No moments survive from a start with parallel spins.", "The band gap is direct, at Γ."]}, "run_times": {"relaxation_and_ground_state": ["The learned potential PET-MAD, first guess at the structure, which DFT may not use (50 atoms): 20 s on 4 vCPUs (AMD EPYC).", "r²SCAN single point, 2 runs (50 atoms): 12 s (16 k-points, spin-polarised) and 24 s (56 k-points) on 16 vCPUs (AMD EPYC).", "r²SCAN relaxation (50 atoms, 16 k-points, 6 steps): 24 s on 16 vCPUs (AMD EPYC).", "r²SCAN single point with band energies, 2 runs (50 atoms, 16 k-points): 22 s (bands at 15 k-points) and 52 s (bands at 59 k-points) on 16 vCPUs (AMD EPYC).", "Together these used 37 vCPU-minutes."]}}